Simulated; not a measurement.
{"series": "A free film of polar orthorhombic (Pca2₁) Hf0.5Zr0.5O2 with (111) faces, 2 layers of cations thick, at its crystal's own lattice, with 4 × (H2O taken up) on each face of the cell", "what_changes": "what cancels the polarisation's bound charge", "about": "These values are gathered from the members' own records, and the series may have further members that aren't given here. A pair of members is compared in the methods that have both. The methods disagree on it if two put it in opposite orders, each by more than any stated margin, and it's otherwise too close to tell if one is within that margin. Signs are counted likewise. A percentage is null where the mean size is within the margin. Agreement between methods doesn't show that they're right.", "quantities": [{"quantity": "the film's energy over the compound's usual crystal, against free H2O at 0 K, in meV per cation", "methods_and_checks": [{"for": ["nothing"], "about": "Single points, in VASP unless another code is named, on r²SCAN+rVV10 structures that the learned potential PET-MAD searched, at 0 K with static nuclei. One-shot HSE06 is HSE06's energy and levels on r²SCAN+rVV10's orbitals, without self-consistency. r²SCAN+rVV10's adsorption energies of water, with no vibrations, against 10 heats measured on oxides' powders: 39% off on average (our mark is 25%), and 10 are too large in size; the changes between them are 59% off (mark 50%), and 26 of 33 go the right way. This missed our marks. r²SCAN+rVV10's adsorption energies of water and ammonia, with no vibrations, against 6 from thermal desorption off single faces of TiO2 and MgO: 24% off on average (our mark is 25%), and 5 are too large in size; the changes between them are 40% off (mark 50%), and 6 of 6 go the right way. This met our marks. r²SCAN+rVV10's surface energies with water, against 7 measured on powders: 62% off on average (our mark is 25%), and 0 are too large in size; the changes between them are 92% off (mark 50%), and 13 of 17 go the right way. This missed our marks. A search with twice the effort, from another seed, found a lower form, by over 0.02 J/m², in 3 of 34 films with an ending or moved ions that keep their phase. The largest gain was 0.09 J/m², or 8% of their mean surface energy. The records give the forms so found, but a film with no such start may have missed as much."}, {"for": ["1 × (H⁺ taken off on the polarisation's positive face and H⁺ added on its negative one)"], "about": "Single points, in VASP unless another code is named, on r²SCAN+rVV10 structures that the learned potential PET-MAD searched, at 0 K with static nuclei. One-shot HSE06 is HSE06's energy and levels on r²SCAN+rVV10's orbitals, without self-consistency. It hasn't been checked against measurements. A search with twice the effort, from another seed, found a lower form, by over 0.02 J/m², in 3 of 34 films with an ending or moved ions that keep their phase. The largest gain was 0.09 J/m², or 8% of their mean surface energy. The records give the forms so found, but a film with no such start may have missed as much."}], "members": [{"member": "nothing", "note": "Its faces have over 11 μC/cm² of uncancelled charge. Its polar shift is only rough, and can be off by up to 40% of the crystal's. It's taken from its middle cations' bonded anions alone, as the film is too thin or too rearranged for their whole cages. Some of its molecules are on no cation, and its levels depend on how those are turned, so they aren't compared.", "r²SCAN+rVV10": -154.0, "r²SCAN": -160.1, "PBEsol": -200.8, "LDA": -437.6, "one-shot HSE06": -63.1, "HSE06": -68.2}, {"member": "1 × (H⁺ taken off on the polarisation's positive face and H⁺ added on its negative one)", "note": "Its polar shift is only rough, and can be off by up to 40% of the crystal's. It's taken from its middle cations' bonded anions alone, as the film is too thin or too rearranged for their whole cages. Some of its molecules are on no cation, and its levels depend on how those are turned, so they aren't compared.", "r²SCAN+rVV10": -165.4, "r²SCAN": -167.9, "PBEsol": -224.9, "LDA": -467.0, "one-shot HSE06": -60.0, "HSE06": -64.8}], "agreement": {"margin": 3.0, "all methods": {"on_each_member's_sign": {"agree": 2, "disagree": 0}, "on_each_pair's_order": {"agree": 0, "disagree": 1}}, "r²SCAN against r²SCAN+rVV10": {"on_each_member's_sign": {"agree": 2, "disagree": 0}, "on_each_pair's_order": {"agree": 1, "disagree": 0}, "mean_difference": -4.3, "mean_absolute_difference_as_percent_of_the_mean_size": 2.7, "mean_absolute_difference_in_changes_between_members_as_percent_of_their_mean_size": 31.6}, "PBEsol against r²SCAN+rVV10": {"on_each_member's_sign": {"agree": 2, "disagree": 0}, "on_each_pair's_order": {"agree": 1, "disagree": 0}, "mean_difference": -53.2, "mean_absolute_difference_as_percent_of_the_mean_size": 33.3, "mean_absolute_difference_in_changes_between_members_as_percent_of_their_mean_size": 111.4}, "LDA against r²SCAN+rVV10": {"on_each_member's_sign": {"agree": 2, "disagree": 0}, "on_each_pair's_order": {"agree": 1, "disagree": 0}, "mean_difference": -293.0, "mean_absolute_difference_as_percent_of_the_mean_size": 183.2, "mean_absolute_difference_in_changes_between_members_as_percent_of_their_mean_size": 157.9}, "one-shot HSE06 against r²SCAN+rVV10": {"on_each_member's_sign": {"agree": 2, "disagree": 0}, "on_each_pair's_order": {"agree": 0, "disagree": 1}, "mean_difference": 98.2, "mean_absolute_difference_as_percent_of_the_mean_size": 61.5, "mean_absolute_difference_in_changes_between_members_as_percent_of_their_mean_size": 127.2}, "HSE06 against r²SCAN+rVV10": {"on_each_member's_sign": {"agree": 2, "disagree": 0}, "on_each_pair's_order": {"agree": 0, "disagree": 1}, "mean_difference": 93.2, "mean_absolute_difference_as_percent_of_the_mean_size": 58.4, "mean_absolute_difference_in_changes_between_members_as_percent_of_their_mean_size": 129.8}}}, {"quantity": "the polar shift in the film's middle, as a percentage of the crystal's", "methods_and_checks": ["Single points, in VASP unless another code is named, on r²SCAN+rVV10 structures that the learned potential PET-MAD searched, at 0 K with static nuclei. One-shot HSE06 is HSE06's energy and levels on r²SCAN+rVV10's orbitals, without self-consistency. It hasn't been checked against measurements. A search with twice the effort, from another seed, found a lower form, by over 0.02 J/m², in 3 of 34 films with an ending or moved ions that keep their phase. The largest gain was 0.09 J/m², or 8% of their mean surface energy. The records give the forms so found, but a film with no such start may have missed as much. With hydrogen on the faces, the levels depend on which of several nearly tied arrangements is lowest. In 33 of our first 94 watered films with several forms, those within 0.1 eV of each other differed by over 0.5 eV in the vacuum's step, and by up to 1.9 eV, or 30% of an ionisation energy."], "members": [{"member": "nothing", "note": "Its faces have over 11 μC/cm² of uncancelled charge. Its polar shift is only rough, and can be off by up to 40% of the crystal's. It's taken from its middle cations' bonded anions alone, as the film is too thin or too rearranged for their whole cages. Some of its molecules are on no cation, and its levels depend on how those are turned, so they aren't compared."}, {"member": "1 × (H⁺ taken off on the polarisation's positive face and H⁺ added on its negative one)", "note": "Its polar shift is only rough, and can be off by up to 40% of the crystal's. It's taken from its middle cations' bonded anions alone, as the film is too thin or too rearranged for their whole cages. Some of its molecules are on no cation, and its levels depend on how those are turned, so they aren't compared."}]}]}